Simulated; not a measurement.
{"material": "amorphous Si₄₀C₃₅N₂₅ at 2.346 g/cm³", "family": "covalent amorphous films", "design": {"base": "Si", "second": "N", "second_percent": 25, "third": "C", "third_percent": 35, "fourth": null, "fourth_percent": 0, "packing": 82}, "nominal_atomic_percent": {"C": 35.0, "N": 25.0, "Si": 40.0}, "method": "One cell of this glass, which learned potentials quenched from the melt and DFT then relaxed. One cell's values scatter about the glass's. Springs hindered gas molecules from forming while it was hot, and where there is Si they also hinder any O from bonding to C or H. The density is an input. So fast a quench leaves far more dangling bonds than a real film has, and the composition may really crystallise or unmix. VASP then calculated the cells in r²SCAN+rVV10 at one k-point, without spin. A cell counts as relaxed if no force is over 0.15 eV/Å. A learned potential proposes how the ions follow a strain or a field, and directions in which it slides are pinned. That can leave one cell's modulus a fifth too high. The moduli are Voigt's averages, an upper bound. Neighbours are counted within 0.4 Å of the sum of their covalent radii but not across four-membered rings, and their means are over the atoms other than hydrogen. The mean bond length averages each kind of bond's median, and leaves out bonds to hydrogen. The formation energy is from the elements' crystals and molecules, whose runs had their own cutoff and k-meshes, with no correction. The electrons' responses are plain r²SCAN's. The spectrum is of independent electrons on a finer mesh, with the empty bands raised by HSE06's shift. The index is at 633 nm, from ε∞ in a finite field, with that spectrum's dispersion. A defect's absorption can pull a cell's index below √ε∞.", "check_against_measurements": {"summary": "Against measurements on deposited films, at their measured densities, this method's mean error, and its root-mean-square error in a change, were: Young's modulus 15% high and 31% (9 cases, and 4 with no value); index 31% high and 76% (10 cases, and 7 with no value); dielectric constant κ 4% low and 23% (13 cases, and 1 with no value). Over amorphous materials of all sorts, they were 1% high and 2% for 50 bond lengths, and 1% high and 13% for 53 coordination numbers. The index did no better than predicting no change. No formation energy or thermal conductivity was compared.", "properties": {"Young's modulus": {"bar": "missed, with an error in a change of 31%, against a bar of 22% and 143% for predicting no change", "least_change_taken_as_resolved": "37%"}, "dielectric constant κ": {"bar": "missed, with an error in a change of 23%, against a bar of 15% and 40% for predicting no change", "least_change_taken_as_resolved": "27%"}, "mean bond length": {"bar": "missed, with an error in a change of 2.7% among films, against a bar of 2% and 22% for predicting no change", "least_change_taken_as_resolved": "4%"}, "mean coordination number": {"bar": "missed, with an error in a change of 13% (15% among films), against a bar of 10% and 69% for predicting no change", "least_change_taken_as_resolved": "17%"}}, "failed": {"refractive index": "an error in a change of 76%, against a bar of 3.5% and 18% for predicting no change"}}, "atoms_in_the_cell": {"C": 34, "N": 24, "Si": 39}, "density_g_per_cm3": 2.346, "youngs_modulus_gpa": 175.214, "mean_coordination": 3.443, "mean_bond_length_angstrom": 1.808, "formation_energy_ev_per_atom": -0.112, "pressure_gpa": -7.059, "bulk_modulus_gpa": 104.707, "shear_modulus_gpa": 71.744, "hse06_gap_between_levels_at_gamma_ev": 0.602, "failures": ["It gave no response to a field. Its ε∞ was very uneven or far too large, as a level in the gap can make it, and is left out."], "structure_from_the_learned_potential": {"cubic_cell_side_angstrom": 10.92, "positions_angstrom": {"C": [[5.601, 2.227, 6.336], [2.316, 7.464, 8.556], [9.216, 2.043, 1.862], [8.098, 3.769, 0.433], [1.613, 7.446, 7.374], [1.056, 7.392, 6.275], [6.838, 3.429, 8.367], [2.716, 6.078, 1.72], [0.649, 4.375, 1.781], [6.336, 4.967, 2.431], [8.692, 9.877, 2.363], [9.812, 6.399, 4.269], [9.239, 2.989, 0.818], [4.172, 6.426, 4.635], [4.891, 7.146, 7.059], [7.032, 5.328, 5.893], [1.54, 5.329, 1.183], [4.404, 6.856, 5.868], [0.402, 1.549, 8.254], [5.454, 4.942, 1.085], [1.783, 7.073, 9.891], [10.862, 2.228, 7.334], [4.765, 7.264, 10.172], [6.906, 0.876, 3.628], [5.532, 9.02, 1.396], [9.728, 10.217, 9.603], [6.225, 4.796, 8.902], [8.076, 10.798, 6.636], [5.362, 1.831, 5.126], [5.523, 1.494, 3.835], [10.908, 9.786, 9.709], [6.106, 8.845, 2.596], [7.521, 0.26, 7.842], [8.84, 6.823, 3.072]], "N": [[7.352, 0.358, 10.913], [3.412, 3.279, 2.347], [1.7, 4.931, 4.093], [0.982, 1.553, 0.262], [2.652, 8.9, 1.068], [7.389, 8.723, 9.509], [3.268, 0.495, 1.974], [10.186, 9.191, 4.855], [3.409, 4.606, 10.367], [9.823, 4.929, 6.997], [4.44, 10.775, 10.475], [8.331, 2.651, 5.921], [1.413, 7.756, 3.486], [5.544, 2.011, 1.075], [7.402, 8.897, 4.83], [8.859, 7.697, 6.828], [1.104, 1.979, 3.112], [0.657, 10.319, 2.495], [0.345, 4.347, 9.77], [10.313, 3.527, 4.467], [10.726, 8.029, 1.007], [9.802, 6.902, 9.274], [7.732, 7.221, 0.787], [9.72, 0.835, 4.348]], "Si": [[3.952, 10.072, 1.062], [6.39, 8.052, 10.871], [7.115, 7.615, 3.674], [6.163, 1.665, 8.166], [7.926, 10.373, 9.507], [4.368, 1.797, 2.356], [3.576, 10.586, 8.937], [3.12, 7.389, 0.331], [8.242, 7.492, 8.483], [8.07, 0.598, 1.662], [7.098, 10.005, 3.542], [1.161, 8.726, 2.015], [3.72, 4.563, 1.213], [6.983, 3.528, 6.511], [8.73, 9.134, 5.9], [0.19, 7.744, 4.749], [5.74, 1.005, 10.542], [8.905, 6.089, 5.993], [10.896, 4.955, 3.728], [1.746, 5.244, 10.263], [5.935, 5.777, 4.214], [2.564, 6.386, 3.58], [0.088, 3.221, 0.273], [10.121, 10.293, 3.523], [4.066, 7.961, 8.518], [7.875, 5.798, 1.781], [10.299, 2.137, 3.422], [6.434, 6.147, 7.576], [9.901, 3.345, 6.19], [1.852, 3.526, 3.002], [6.482, 3.456, 1.281], [5.02, 5.367, 10.19], [1.157, 0.555, 9.652], [0.069, 7.838, 10.192], [8.173, 1.123, 5.143], [9.961, 5.169, 8.826], [1.518, 0.819, 1.892], [7.959, 4.264, 9.547], [9.075, 8.113, 1.68]]}}, "structure_relaxed_by_dft": {"cubic_cell_side_angstrom": 10.92, "positions_angstrom": {"C": [[5.616, 2.258, 6.33], [2.313, 7.436, 8.55], [9.185, 2.086, 1.863], [8.062, 3.81, 0.434], [1.613, 7.393, 7.38], [1.089, 7.344, 6.251], [6.851, 3.423, 8.369], [2.739, 6.057, 1.735], [0.632, 4.384, 1.808], [6.339, 4.961, 2.446], [8.663, 9.896, 2.356], [9.82, 6.396, 4.267], [9.224, 3.047, 0.843], [4.177, 6.453, 4.635], [4.868, 7.164, 7.082], [7.028, 5.35, 5.9], [1.577, 5.287, 1.201], [4.385, 6.875, 5.884], [0.358, 1.564, 8.275], [5.461, 4.948, 1.073], [1.777, 7.036, 9.906], [10.853, 2.228, 7.325], [4.764, 7.26, 10.167], [6.895, 0.856, 3.602], [5.564, 9.049, 1.387], [9.78, 10.266, 9.601], [6.235, 4.81, 8.886], [8.077, 10.802, 6.634], [5.356, 1.842, 5.12], [5.501, 1.491, 3.84], [10.919, 9.705, 9.695], [6.095, 8.793, 2.602], [7.535, 0.292, 7.838], [8.863, 6.816, 3.062]], "N": [[7.333, 0.368, 0.006], [3.414, 3.269, 2.353], [1.71, 4.927, 4.102], [0.962, 1.59, 0.282], [2.672, 8.878, 1.069], [7.407, 8.728, 9.519], [3.254, 0.492, 1.957], [10.197, 9.191, 4.834], [3.438, 4.575, 10.37], [9.803, 4.913, 7.003], [4.423, 10.775, 10.461], [8.326, 2.653, 5.9], [1.425, 7.748, 3.473], [5.526, 2.001, 1.073], [7.438, 8.88, 4.821], [8.853, 7.69, 6.831], [1.113, 1.99, 3.115], [0.655, 10.32, 2.486], [0.334, 4.332, 9.8], [10.317, 3.519, 4.468], [10.74, 8.019, 1.012], [9.799, 6.892, 9.277], [7.734, 7.196, 0.78], [9.709, 0.84, 4.327]], "Si": [[3.956, 10.068, 1.061], [6.384, 8.042, 10.864], [7.169, 7.594, 3.659], [6.144, 1.668, 8.152], [7.958, 10.395, 9.515], [4.349, 1.783, 2.356], [3.619, 10.599, 8.882], [3.124, 7.367, 0.316], [8.25, 7.498, 8.49], [7.989, 0.645, 1.722], [7.05, 9.974, 3.551], [1.173, 8.721, 2.011], [3.736, 4.54, 1.212], [6.994, 3.553, 6.502], [8.751, 9.133, 5.897], [0.208, 7.742, 4.748], [5.727, 0.997, 10.537], [8.894, 6.088, 5.986], [10.906, 4.955, 3.737], [1.781, 5.2, 10.267], [5.953, 5.803, 4.233], [2.588, 6.38, 3.599], [0.076, 3.247, 0.322], [10.108, 10.292, 3.506], [4.045, 8.054, 8.526], [7.894, 5.752, 1.753], [10.305, 2.142, 3.408], [6.398, 6.164, 7.558], [9.898, 3.337, 6.175], [1.866, 3.532, 3.029], [6.468, 3.452, 1.311], [5.036, 5.384, 10.178], [1.119, 0.576, 9.685], [0.094, 7.832, 10.191], [8.156, 1.121, 5.116], [9.963, 5.157, 8.827], [1.508, 0.827, 1.892], [7.949, 4.276, 9.55], [9.077, 8.119, 1.68]]}}, "run_times": ["melt and quenches on learned NEPs in LAMMPS, and an anneal on PET-MAD-S 1.6, 6 runs (97 to 103 atoms): 5,071 to 5,693 s each on 4 vCPUs (AMD EPYC).", "r²SCAN+rVV10 relaxation in VASP, 6 runs (97 to 103 atoms): 630 to 1,581 s each on 16 vCPUs (AMD EPYC).", "r²SCAN response to a field in VASP, 3 runs (97 to 103 atoms): 2,438 to 4,486 s each on 16 vCPUs (AMD EPYC).", "r²SCAN response to a field in VASP (again, by damped steps, as the Born charges had missed their sum rule), with no result: 7,417 s on 16 vCPUs (Intel Xeon).", "r²SCAN+rVV10 elastic constants in VASP, 6 runs (97 to 103 atoms): 943 to 1,390 s each on 16 vCPUs (AMD EPYC).", "HSE06 levels in VASP, 4 runs (97 to 103 atoms): 93 to 920 s each on 16 vCPUs (AMD EPYC).", "r²SCAN optical spectrum in VASP, 4 runs (97 to 103 atoms): 449 to 536 s each on 16 vCPUs (AMD EPYC, Intel Xeon).", "r²SCAN response to a field in VASP, with no result: 72 s on 16 vCPUs (AMD EPYC).", "r²SCAN response to a field in VASP (again, by damped steps, as the Born charges had missed their sum rule) (97 atoms): 8,707 s on 16 vCPUs (AMD EPYC).", "r²SCAN+rVV10 force constants in VASP, with no result: 387 s on 16 vCPUs (AMD EPYC).", "r²SCAN+rVV10 force constants in VASP (103 atoms): 1,089 s on 16 vCPUs (AMD EPYC)."]}